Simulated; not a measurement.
{"formula": "Mg2Au2Al3", "space_group": "C2/m", "property": "orbital make-up of the electronic states", "method": {"name": "r²SCAN, with Löwdin's projections of the states", "program": "our DFT code", "known_error": "In our tests on 61 crystals, our DFT code and VASP agreed within 0.05 eV on a centre and 1 point on a share nine times in ten, but another choice of orbitals often changes a share by 10 to 60% of itself, and typically moves a centre by 0.1 eV, or by 0.3 for an early metal's d and 0.7 for a metal's p."}, "notes": ["Our DFT code projects the states on free atoms' orbitals, made orthogonal by Löwdin's method, and our own script averages over energy, so counts and shares are approximate.", "A shell's centre is the mean energy of the middle 80% of its filled states, over all its element's atoms, and its marks are the means around their 10% and 90% points. Its count includes its share of the bonds, so a formally empty shell has one too.", "Energies are from the Fermi level, and states are counted down to −12 eV, or −17 for Al 3p. A shell may have gaps between its marks, so its centre is a mean and needn't be a level. Weight in a distant band can pull a mark far out, and the centre too.", "Densities of states are of both spins, and are converged to about 5%, except beside narrow peaks and in dips. Those at the Fermi level are averaged over about 0.1 eV, so beside a steep edge they take in its tail.", "These states are calculated without spin–orbit coupling, which would split Au 5d."], "caution": "Some of these results are doubtful; see the notes after them.", "structure": {"cell": {"a": 9.601, "b": 4.172, "c": 6.923, "beta": 114.05}, "sites": [["Mg", "4i", 0.3459, 0, 0.2009], ["Au", "4i", 0.3588, 0, 0.7851], ["Al", "2a", 0, 0, 0], ["Al", "4i", 0.1188, 0, 0.4435]], "relaxed_in": "r²SCAN", "starting_structure": "a calculated one from the Alexandria database"}, "values": {"filled_shells": {"Au 5d": {"electrons_per_atom": 9.6, "centre_eV": -6.18, "lower_mark_eV": -7.2, "upper_mark_eV": -4.9}, "Al 3p": {"electrons_per_atom": 2.7, "centre_eV": -3.88, "lower_mark_eV": -7.9, "upper_mark_eV": -0.8}}, "states_at_the_fermi_level_per_eV_per_atom": 0.29, "mean_states_per_eV_per_atom_in_ranges_from_the_fermi_level": {"−1.5 to 0 eV": 0.28, "−0.3 to 0 eV": 0.29, "0 to 0.3 eV": 0.28, "0 to 1.5 eV": 0.29}, "shares_at_the_fermi_level_percent": {"Al 3p": 53, "Au 5d": 7, "the rest": 40}, "states_at_the_fermi_level_per_eV_per_atom_of_its_element": {"Au 5d": 0.075, "Al 3p": 0.36}}, "ground_state": {"method": "r²SCAN", "program": "our DFT code", "energy_above_hull_meV_per_atom": 53, "magnetic_order": "none"}, "notes_on_the_results": {"notes": ["Within 1.5 eV of the Fermi level the density of states, per eV and atom and averaged over about 0.1 eV, is highest (0.34) at +1.25 eV. Within 1.5 eV of the Fermi level it is lowest (0.25) at −0.65 eV.", "The rest of the states lies in shells that aren't named, such as most elements' outer s, or in no orbital, as between the atoms. At the Fermi level it is so large that the named shells are a poor description. Most metals' empty p shells aren't projected on, so their neighbours' counts and shares take in part of that weight."]}, "run_times": {"this_property": ["Our DFT code, r²SCAN single point with density of states (7 atoms, 600 k-points, 3,179-point k-mesh for the density of states): 21 s on 16 vCPUs (AMD EPYC)."]}}